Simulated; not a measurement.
{"formula": "Hf3Al4C6", "space_group": "R-3m", "property": "surface energy and work function", "of": {"face": "(1 0 -1 7)", "termination": "Al, with C at 0.54 Å and C at 0.73 Å beneath it as cut"}, "method": {"name": "r²SCAN on a slab", "program": "dft", "known_error": "In our r²SCAN tests, work functions were 0.2 eV too low on average and up to 0.7 (37 faces of 16 crystals), and five elements' mean surface energies within 21% of measurement; compounds' are untested."}, "notes": ["The surface stress is rough: in our test on one face of a metal, it went from 0.8 to 1.9 N/m with the mesh and the thickness.", "The cut isn't flat, but goes round some atoms.", "The cut breaks 10.3 Hf–C (2.33 to 2.36 Å) and 6.9 Al–C (1.94 to 2.12 Å) bonds per nm², for the two new faces together.", "The slab is bare and stoichiometric. A learned potential (PET-OMat) chose its cut and starting positions, from which r²SCAN relaxed it. A reconstruction may have been missed, and no other thickness was tried.", "The values leave out spin–orbit coupling."], "structure": {"cell": {"a": 3.312, "c": 48.865}, "sites": [["Hf", "3a", 0, 0, 0], ["Hf", "6c", 0, 0, 0.3879], ["Al", "6c", 0, 0, 0.1478], ["Al", "6c", 0, 0, 0.2319], ["C", "6c", 0, 0, 0.0827], ["C", "6c", 0, 0, 0.1923], ["C", "6c", 0, 0, 0.3059]], "relaxed_in": "r²SCAN", "starting_structure": "a calculated one from the Materials Project", "slab": {"atoms": 52, "thickness_A": 10.6, "surface_cell": {"a": 3.31, "b": 17.69, "gamma": 95.4}}}, "values": {"surface_energy_J_per_m2": 1.8, "work_function_eV": 4.04, "tensile_surface_stress_averaged_over_directions_N_per_m": 1.3, "outer_atoms_move_out_from_slab_middle_A": {"Al": -0.21}}, "ground_state": {"method": "r²SCAN", "program": "dft", "energy_above_hull_meV_per_atom": 20, "magnetic_order": "none"}, "run_times": {"this_property": ["The learned potential PET-OMat, first guess at the structure, which DFT may not use (13 atoms): 12 s on 4 vCPUs (Intel Xeon).", "The learned potential PET-OMat, screening and relaxations of candidate slabs, 3 runs (at most 112 atoms): from 96 s (1 face) to 2.8 min (15 faces) on 16 vCPUs, summing to 6.1 min.", "r²SCAN relaxation in a fixed cell (13 atoms, 121 k-points, cell with vacuum, 4 steps): 15 s on 4 vCPUs (Intel Xeon Platinum 8375C).", "r²SCAN relaxation in a fixed cell, 2 runs (52 atoms, 33 k-points, cell with vacuum): 80 s (7 steps) and 83 s (6 steps) on 16 vCPUs (AMD EPYC).", "r²SCAN single point, 2 runs (13 atoms): 31 s (289 k-points, cell with vacuum) and 75 s (1,156 k-points) on 4 vCPUs (Intel Xeon).", "r²SCAN single point, 4 runs: from 37 s (13 atoms, 1,564 k-points) to 1.7 min (52 atoms, 68 k-points, cell with vacuum) on 16 vCPUs (AMD EPYC), summing to 5.3 min.", "Together these used 3.9 vCPU-hours.", "These runs were for 3 cuts of its faces together."]}}